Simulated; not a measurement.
{"material": "amorphous La₄₀Hf₃₃Al₂₇ oxide", "family": "amorphous high-κ oxides", "design": {"base": "La", "second": "Hf", "second_percent": 33, "third": "Al", "third_percent": 27, "fourth": null, "fourth_percent": 0, "nitrogen": 0}, "nominal_atomic_percent": {"Al": 10.13, "Hf": 12.38, "La": 15.01, "O": 62.48}, "method": "The learned potential PET-MAD-S 1.6 cooled 6 melts of about 98 atoms (starting temperature 4200 to 4500 K) at 92 to 99 K/ps, with its pressure corrected to DFT's, to 45% of their starting temperature, and then to 300 K in a few ps. r²SCAN+rVV10 then relaxed each glass's atoms and volume at 0 K. Springs kept the hot anions from pairing. So fast a quench leaves more disorder than a real glass has, and the composition may really crystallise or unmix. VASP then calculated the cells in r²SCAN+rVV10 at one k-point, without spin. A cell counts as relaxed if no force is over 0.15 eV/Å. A learned potential proposes how the ions follow a strain or a field, and directions in which it slides are pinned. That can leave one cell's modulus a fifth too high. The moduli are Voigt's averages, an upper bound. Neighbours are counted within 1.32 times the cation's usual distance to its three nearest anions, and their means are over the cations. The mean bond length averages each kind of bond's median. The formation energy is from the elements' crystals and molecules, whose runs had their own cutoff and k-meshes, with no correction. The electrons' responses are plain r²SCAN's. The spectrum is of independent electrons on a finer mesh, with the empty bands raised by HSE06's shift. Tauc's line is fitted where α is 30,000 to 200,000 per cm, and no gap is given where it ends well below the cells' lowest transitions. The index is at 633 nm, from ε∞ in a finite field, with that spectrum's dispersion.", "check_against_measurements": {"summary": "Against measurements on dense films and bulk glasses of oxides and oxynitrides, this method's mean error, and its root-mean-square error in a change, were: density 1% low and 5% (45 cases); Young's modulus 18% low and 21% (29 cases); index 1% high and 3% (34 cases); dielectric constant κ 3% low and 37% (76 cases); Tauc gap 13% low and 23% (31 cases, and 1 with no value). Over amorphous materials of all sorts, they were 1% high and 2% for 50 bond lengths, and 1% high and 13% for 53 coordination numbers. No formation energy or thermal conductivity was compared.", "properties": {"density": {"bar": "met", "least_change_taken_as_resolved": "12%"}, "Young's modulus": {"bar": "missed, with an error in a change of 21% (23% among films), against a bar of 11% and 64% for predicting no change", "least_change_taken_as_resolved": "26%"}, "refractive index": {"bar": "missed, with an error in a change of 4.1% among films, against a bar of 3.5% and 19% for predicting no change", "least_change_taken_as_resolved": "7%"}, "dielectric constant κ": {"bar": "missed, with an error in a change of 37% (45% among films), against a bar of 15% and 90% for predicting no change", "least_change_taken_as_resolved": "57%"}, "Tauc gap": {"bar": "missed, with an error in a change of 23%, against a bar of 9% and 39% for predicting no change", "least_change_taken_as_resolved": "26%"}, "mean bond length": {"bar": "missed, with an error in a change of 2.7% among films, against a bar of 2% and 22% for predicting no change", "least_change_taken_as_resolved": "4%"}, "mean coordination number": {"bar": "missed, with an error in a change of 13% (15% among films), against a bar of 10% and 69% for predicting no change", "least_change_taken_as_resolved": "17%"}}}, "known_limit": "In the comparison with measurements, five of nine films with much La or Zr had a calculated κ of 1.6 to 1.8 times the measured one, though two of LaLuO₃ had a third too little. So a rise in κ that comes from adding either may not be real.", "density_g_per_cm3": {"mean": 6.657, "standard_error": 0.05, "cells": 6}, "youngs_modulus_gpa": {"mean": 115.313, "standard_error": 4.45, "cells": 6}, "refractive_index": {"mean": 1.977, "standard_error": 0.01, "cells": 4}, "static_dielectric_constant": {"mean": 19.153, "standard_error": 0.449, "cells": 4}, "tauc_gap_ev": {"mean": 5.554, "standard_error": 0.063, "cells": 4}, "mean_coordination": {"mean": 6.095, "standard_error": 0.049, "cells": 6}, "mean_bond_length_angstrom": {"mean": 2.234, "standard_error": 0.002, "cells": 6}, "formation_energy_ev_per_atom": {"mean": -3.633, "standard_error": 0.005, "cells": 6}, "reuss_lower_bound_on_youngs_modulus_gpa": 106.241, "neighbours": {"Al": {"O": {"number": 4.317, "median_distance_angstrom": 1.786}}, "Hf": {"O": {"number": 6.068, "median_distance_angstrom": 2.09}}, "La": {"O": {"number": 7.33, "median_distance_angstrom": 2.514}}, "O": {"Al": {"number": 0.704, "median_distance_angstrom": 1.786}, "Hf": {"number": 1.204, "median_distance_angstrom": 2.09}, "La": {"number": 1.753, "median_distance_angstrom": 2.514}}}, "spectrum": {"note": "Near and below the gap it includes the defect states that so fast a quench leaves.", "photon_energy_ev": [4.6, 5.1, 5.6, 6.1, 6.6, 7.1, 7.6, 8.1, 8.6], "epsilon_2": [0.0, 0.0, 0.039, 0.383, 1.326, 2.805, 3.712, 4.159, 4.426]}, "notes_on_the_results": {"remarks": ["HSE06's highest filled and lowest empty levels at Γ, which may be a defect's, lie 5.52, 5.34, 5.20, 5.28 eV apart in the cells. It puts the six levels on each side of the gap 1.16 eV further apart, on average, than r²SCAN does.", "Tauc's line is fitted to the cells' mean r²SCAN spectrum of independent electrons, raised by that much, where α is 30,000 to 200,000 cm⁻¹. α first reaches 10,000 cm⁻¹ at 5.75 eV and 100,000 cm⁻¹ at 6.40 eV.", "The cells' own indices are 1.956, 2.002, 1.981, 1.968, and those cells' mean density is 6.645 g/cm³."]}, "run_times": ["melt and quench on the learned potential PET-MAD-S 1.6 (with VASP's single points, to correct its pressure), 6 runs (96 to 101 atoms): 4,398 to 8,342 s each on 4 vCPUs (AMD EPYC, Intel Xeon).", "r²SCAN+rVV10 relaxation in VASP, 6 runs (96 to 101 atoms): 394 to 8,516 s each on 16 vCPUs (AMD EPYC, Intel Xeon).", "r²SCAN response to a field in VASP, 4 runs (96 to 101 atoms): 1,276 to 2,380 s each on 16 vCPUs (AMD EPYC, Intel Xeon).", "r²SCAN+rVV10 force constants in VASP, 4 runs (96 to 101 atoms): 820 to 1,933 s each on 16 vCPUs (AMD EPYC, Intel Xeon).", "r²SCAN+rVV10 elastic constants in VASP, 6 runs (96 to 101 atoms): 1,399 to 3,289 s each on 16 vCPUs (AMD EPYC, Intel Xeon).", "HSE06 levels in VASP, 4 runs (96 to 101 atoms): 340 to 584 s each on 16 vCPUs (AMD EPYC, Intel Xeon).", "r²SCAN optical spectrum in VASP, 4 runs (96 to 101 atoms): 788 to 1,396 s each on 16 vCPUs (AMD EPYC, Intel Xeon)."]}